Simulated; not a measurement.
{"series": "Ta on Y's site in different crystals", "what_changes": "the host, in order of its band gap", "about": "These values are gathered from the members' own records, and the series may have further members that aren't given here. A pair of members is compared in the methods that have both. The methods disagree on it if two put it in opposite orders, each by more than any stated margin, and it's otherwise too close to tell if one is within that margin. Signs are counted likewise. A percentage is null where the mean size is within the margin. Agreement between methods doesn't show that they're right.", "quantities": [{"quantity": "the donor level, at which it stops being positive, in eV below the conduction-band bottom", "methods_and_checks": ["Each member is one guest atom in a supercell at one k-point, corrected for the cell's size, and usually by a larger cell in r²SCAN, which in narrow gaps has four. With VASP its structures were searched for in PBEsol and relaxed in r²SCAN, with rVV10 where that is named. The hybrids HSE06 and DD-RSH-CAM, in our DFT code, start mainly from those and from each other's, and r²SCAN's levels are set against HSE06's band edges, so the three aren't independent. Spin–orbit coupling is left out. Where an element has several sites, members may be on different ones. A value that isn't settled is left out, and the members' own records have further doubts. On 104 measured levels r²SCAN was 14% of the gap off on average, which passed our mark. It missed on 3d metals on a site and in Ge. On 105 measured levels HSE06 was 13% of the gap off on average, which passed our mark. It missed on 3d metals on a site, on interstitials and in Ge. On 98 measured levels DD-RSH-CAM was 16% of the gap off on average, which passed our mark. It missed on 3d metals on a site, on interstitials, in Ge, on single acceptors, on interstitial hydrogen and on 3d metals. The tests of the method as it's run here weren't blind: the calculation, and our rules for which values count, were refined after results on those cases had been seen, though nothing was fitted to them. In earlier blind tests against measurement, all three passed our mark on hydrogen and missed it on single donors, and r²SCAN passed it on 3d metals and missed it on single acceptors. A level in the gap is never negative, so the tally of signs says nothing here."], "members": [{"member": "YAl3N4 (Cm)", "note": "It isn't settled in r²SCAN.", "HSE06": 0.58, "DD-RSH-CAM": 0.65}, {"member": "Y2O3 (Ia-3)", "note": "It is (+2/0) in r²SCAN.", "r²SCAN": 1.03, "HSE06": 0.99, "DD-RSH-CAM": 1.35}, {"member": "Y3Al5O12 (Ia-3d)", "r²SCAN": 1.27, "HSE06": 1.28, "DD-RSH-CAM": 2.02}, {"member": "YOF (R-3m)", "r²SCAN": 1.67, "HSE06": 1.54, "DD-RSH-CAM": 2.3}], "agreement": {"margin": 0.05, "all methods": {"on_each_member's_sign": {"agree": 4, "disagree": 0}, "on_each_pair's_order": {"agree": 6, "disagree": 0}}, "DD-RSH-CAM against HSE06": {"on_each_member's_sign": {"agree": 4, "disagree": 0}, "on_each_pair's_order": {"agree": 6, "disagree": 0}, "mean_difference": 0.482, "mean_absolute_difference_as_percent_of_the_mean_size": 44.0, "mean_absolute_difference_in_changes_between_members_as_percent_of_their_mean_size": 77.3}, "r²SCAN against HSE06": {"on_each_member's_sign": {"agree": 3, "disagree": 0}, "on_each_pair's_order": {"agree": 3, "disagree": 0}, "mean_difference": 0.0533, "mean_absolute_difference_as_percent_of_the_mean_size": 4.7, "mean_absolute_difference_in_changes_between_members_as_percent_of_their_mean_size": 25.5}}}, {"quantity": "the acceptor level, at which it turns negative, in eV above the valence-band top", "methods_and_checks": ["Each member is one guest atom in a supercell at one k-point, corrected for the cell's size, and usually by a larger cell in r²SCAN, which in narrow gaps has four. With VASP its structures were searched for in PBEsol and relaxed in r²SCAN, with rVV10 where that is named. The hybrids HSE06 and DD-RSH-CAM, in our DFT code, start mainly from those and from each other's, and r²SCAN's levels are set against HSE06's band edges, so the three aren't independent. Spin–orbit coupling is left out. Where an element has several sites, members may be on different ones. A value that isn't settled is left out, and the members' own records have further doubts. On 104 measured levels r²SCAN was 14% of the gap off on average, which passed our mark. It missed on 3d metals on a site and in Ge. On 105 measured levels HSE06 was 13% of the gap off on average, which passed our mark. It missed on 3d metals on a site, on interstitials and in Ge. On 98 measured levels DD-RSH-CAM was 16% of the gap off on average, which passed our mark. It missed on 3d metals on a site, on interstitials, in Ge, on single acceptors, on interstitial hydrogen and on 3d metals. The tests of the method as it's run here weren't blind: the calculation, and our rules for which values count, were refined after results on those cases had been seen, though nothing was fitted to them. In earlier blind tests against measurement, all three passed our mark on hydrogen and missed it on single donors, and r²SCAN passed it on 3d metals and missed it on single acceptors. A level in the gap is never negative, so the tally of signs says nothing here."], "members": [{"member": "YAl3N4 (Cm)", "note": "None was found in HSE06 and DD-RSH-CAM. It isn't settled in r²SCAN."}, {"member": "Y2O3 (Ia-3)", "r²SCAN": 5.15, "HSE06": 5.2, "DD-RSH-CAM": 6.26}, {"member": "Y3Al5O12 (Ia-3d)", "r²SCAN": 6.08, "HSE06": 6.13, "DD-RSH-CAM": 7.45}, {"member": "YOF (R-3m)", "note": "It is (0/−2) in each method.", "r²SCAN": 6.04, "HSE06": 6.04, "DD-RSH-CAM": 7.31}], "agreement": {"margin": 0.05, "all methods": {"on_each_member's_sign": {"agree": 3, "disagree": 0}, "on_each_pair's_order": {"agree": 2, "disagree": 0, "too_close_to_tell": 1}}, "HSE06 against r²SCAN": {"on_each_member's_sign": {"agree": 3, "disagree": 0}, "on_each_pair's_order": {"agree": 2, "disagree": 0, "too_close_to_tell": 1}, "mean_difference": 0.0333, "mean_absolute_difference_as_percent_of_the_mean_size": 0.6, "mean_absolute_difference_in_changes_between_members_as_percent_of_their_mean_size": 5.4}, "DD-RSH-CAM against r²SCAN": {"on_each_member's_sign": {"agree": 3, "disagree": 0}, "on_each_pair's_order": {"agree": 2, "disagree": 0, "too_close_to_tell": 1}, "mean_difference": 1.25, "mean_absolute_difference_as_percent_of_the_mean_size": 21.7, "mean_absolute_difference_in_changes_between_members_as_percent_of_their_mean_size": 28.0}}}, {"quantity": "formation energy from the elements at 0 K, with the Fermi level in mid-gap, in eV", "methods_and_checks": ["The guest comes from its element at 0 K, and any atom that it replaces returns to its own, so no compound limits their chemical potentials. The Fermi level is in the middle of HSE06's gap, and each method has its own lowest charge there. The elements have r²SCAN's structures and magnetic orders in each method, but for weak moments and moves worth under 0.05 eV, and any change that r²SCAN found in a larger supercell is added in each. Unless it's noted otherwise, the r²SCAN and rev-vdW-DF2 values are VASP's, shifted by our DFT code's difference from it on single points in r²SCAN. The HSE06 value comes from the same code and supercells as its levels, with no dispersion forces. The rev-vdW-DF2 value comes from single points in VASP on r²SCAN's structures and spins, at each charge within 0.5 eV of the lowest in r²SCAN. HSE06's and rev-vdW-DF2's formation energies haven't been checked against measurements."], "members": [{"member": "YAl3N4 (Cm)", "note": "HSE06's value rests on elemental Ta and Y, and a hybrid is poorly suited to a metal with partly filled d bands.", "HSE06": -0.52}, {"member": "Y2O3 (Ia-3)", "note": "HSE06's value rests on elemental Ta and Y, and a hybrid is poorly suited to a metal with partly filled d bands.", "r²SCAN": 1.1, "HSE06": 1.06, "rev-vdW-DF2": 1.36}, {"member": "Y3Al5O12 (Ia-3d)", "note": "HSE06's value rests on elemental Ta and Y, and a hybrid is poorly suited to a metal with partly filled d bands.", "r²SCAN": 3.23, "HSE06": 3.29, "rev-vdW-DF2": 3.1}, {"member": "YOF (R-3m)", "note": "HSE06's value rests on elemental Ta and Y, and a hybrid is poorly suited to a metal with partly filled d bands.", "r²SCAN": 3.03, "HSE06": 2.92, "rev-vdW-DF2": 3.28}], "agreement": {"margin": 0.1, "all methods": {"on_each_member's_sign": {"agree": 3, "disagree": 0}, "on_each_pair's_order": {"agree": 2, "disagree": 1}}, "r²SCAN against HSE06": {"on_each_member's_sign": {"agree": 3, "disagree": 0}, "on_each_pair's_order": {"agree": 3, "disagree": 0}, "mean_difference": 0.03, "mean_absolute_difference_as_percent_of_the_mean_size": 2.9, "mean_absolute_difference_in_changes_between_members_as_percent_of_their_mean_size": 7.6}, "rev-vdW-DF2 against HSE06": {"on_each_member's_sign": {"agree": 3, "disagree": 0}, "on_each_pair's_order": {"agree": 2, "disagree": 1}, "mean_difference": 0.157, "mean_absolute_difference_as_percent_of_the_mean_size": 11.7, "mean_absolute_difference_in_changes_between_members_as_percent_of_their_mean_size": 24.7}}}]}